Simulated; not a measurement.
{"formula": "C9H8N2O2S", "space_group": "P2_1", "property": "band gap", "method": {"name": "HSE06, without phonons or spin–orbit coupling, but for the values that name the coupling", "program": "dft", "known_error": "In our tests on crystals of molecules or rare-gas atoms, HSE06's gap was 2 to 4.6 eV narrower than our G₀W₀'s and 3.8 narrower than one measured band gap, though 0.3 above one edge of absorption."}, "notes": ["HSE06's band edges were sought on its k-mesh, at points where the ground state's bands lie at or near their edges, and where its own levels pointed to a narrower gap. So a place that symmetry doesn't fix is usually taken from those bands, and is only rough.", "Coordinates of k are in the reciprocal axes of the conventional cell."], "values": {"band_gap_eV": 4.53, "gap_type": "indirect", "valence_top_at": "zone-boundary point k = (0.5, 0, −0.5)", "conduction_bottom_at": "near k = (0, 0.36, 0.5)", "least_direct_gap_eV": 4.59, "least_direct_gap_at": "near k = (0.17, 0.36, −0.5)", "band_gap_with_spin_orbit_eV": 4.53}, "structure": {"cell": {"a": 9.129, "b": 4.834, "c": 10.002, "beta": 91.36}, "sites": [["C", "2a", 0.0792, 0.0268, 0.2026], ["C", "2a", 0.0877, 0.22, 0.1007], ["C", "2a", 0.1992, 0.8565, 0.2316], ["C", "2a", 0.2145, 0.2439, 0.0265], ["C", "2a", 0.2511, 0.308, 0.4716], ["C", "2a", 0.2704, 0.9816, 0.6227], ["C", "2a", 0.3016, 0.5, 0.3673], ["C", "2a", 0.3269, 0.8779, 0.159], ["C", "2a", 0.3329, 0.072, 0.0561], ["H", "2a", -0.0192, 1.0067, 0.2605], ["H", "2a", -0.0062, 0.3511, 0.0783], ["H", "2a", 0.041, 0.9971, 0.6462], ["H", "2a", 0.2205, 0.3951, 0.9467], ["H", "2a", 0.3365, 0.3812, 0.2803], ["H", "2a", 0.3958, 0.6187, 0.4055], ["H", "2a", 0.4209, 0.7477, 0.1813], ["H", "2a", 0.4322, 0.087, -0.0008], ["O", "2a", 0.1812, 0.6747, 0.3352], ["O", "2a", 0.3491, 0.1348, 0.5321], ["N", "2a", 0.12, 0.2784, 0.5126], ["N", "2a", 0.1337, 0.0776, 0.6083], ["S", "2a", 0.3424, 0.7423, 0.7211]], "relaxed_in": "r²SCAN+rVV10", "starting_structure": "a measured one from the Crystallography Open Database"}, "ground_state": {"method": "r²SCAN+rVV10", "program": "dft", "energy_above_hull_meV_per_atom": 295, "band_gap_eV": 3.73, "magnetic_order": "none"}, "notes_on_the_results": {"notes": ["Spin–orbit coupling doesn't change the gap in r²SCAN on this structure, and so is taken not to change HSE06's.", "The remaining notes are on the crystal's structure and ground state.", "Its volume ends 6% smaller than in the measured structure from which it began. The calculation leaves out thermal and zero-point expansion."]}, "run_times": {"this_property": ["HSE06 single point with band energies (44 atoms, 12 k-points, bands at 9 k-points): 43 s on 16 vCPUs (AMD EPYC).", "r²SCAN single point (44 atoms, 24 k-points): 24 s on 4 vCPUs (AMD EPYC).", "r²SCAN single point (44 atoms, 80 k-points): 26 s on 16 vCPUs (Intel Xeon).", "r²SCAN single point with band energies, 3 runs (44 atoms, 24 k-points): from 10 s (bands at 15 k-points) to 26 s (bands at 78 k-points) on 16 vCPUs (AMD EPYC), summing to 54 s.", "r²SCAN+SOC single point with band energies (44 atoms, 24 k-points, with a search for the band edges over many further k-points): 74 s on 16 vCPUs (AMD EPYC).", "Together these used 54 vCPU-minutes.", "Of these, the runs added for a study of the band edges with spin–orbit coupling (methods run: r²SCAN, r²SCAN+SOC) used 43 vCPU-minutes.", "A calculation may also rest on runs that weren't added for it."]}}